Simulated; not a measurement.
{"reaction": "[MoO₃Cl]⁻ + Cl⁻ + H₂O + H⁺ ⇌ [MoO₂Cl₂(OH)(H₂O)]⁻", "what": "Exchange of hydroxide, oxide or water for Cl⁻, and a proton, to give Mo(VI) with 2 × chloride, at a net charge of −1", "ligand": {"name": "chloride", "as_a_neutral_molecule": "HCl", "SMILES_without_its_movable_protons,_and_with_its_donors_numbered": "[Cl-:1]"}, "about": "An equilibrium in water at 25 °C and infinite dilution, of the sort that decides what wet etches, cleans and polishes dissolve and keep in solution. A complex here has one central atom, and is given in its lowest form found, with whatever number of bound waters that has. Ions and ligands are crossed to fill series, so many of these species would really precipitate, polymerise or react further, or form too slowly to be seen, and none of that is considered.", "series": ["Exchange of hydroxide, oxide or water for Cl⁻, and a proton, to give M(VI) with 2 × chloride, at a net charge of −1", "Exchange of hydroxide, oxide or water for L, with a charge of −1, and a proton, to give Mo(VI) with 2 × L, at a net charge of −1", "Exchange of hydroxide, oxide or water for Cl⁻, and a proton, to give Mo(VI) with n × chloride, at a net charge of −1", "Exchange of hydroxide, oxide or water for Cl⁻, and a proton, to give Mo(VI) with 2 × chloride, at a net charge of q"], "method": {"solvent": "There are two models of the water, both inside a continuum. The fuller one gives each solute 12 explicit outer waters, beyond any that are bound to its centre. The other has no outer waters. The continuum has no hydrogen bonds, and hydrates small or highly charged ions too weakly, so without outer waters a reaction that neutralises charge is often too favourable by many powers of ten.", "structures": "The learned potential OrbMol-v2, with a cheap continuum and corrections from DFT, searched the number of bound waters, the donors, the protons' places, the shape and the conformation. The lowest forms were then relaxed in B3LYP-D4 by PySCF, in C-PCM water with SMD's radii, with def2-SVP on H to F, def2-TZVP on heavier atoms (less the main groups' f functions), and diffuse functions on N, chalcogens and halogens. They were ranked by their free energy in ωB97M-V, the main method, less 8 kJ/mol for each bound water, which is our estimate of its gain from outer waters. The lowest was given outer waters, as were any close second and any likely form with one or two more bound waters, which may last only among outer ones. The lowest of those was then taken, by that method and the potential's vibrations, or by DFT's own where those were in doubt. It's used in every method. The model with no outer waters uses the form from which that cluster was begun, which needn't be its own lowest. Except under its clusters, a species is described below as it is with no outer waters.", "outer_waters": "The learned potential searched about 250 arrangements of the outer waters on that form, and B3LYP-D4 relaxed the whole of the likeliest cluster in which the solute keeps its protons and ligands. Its vibrations are from one-sided differences of DFT's forces, less the potential's estimate of their anharmonic error. A solute X has the chemical potential of X(H₂O)₁₂, less that of (H₂O)₁₂ at a twelfth of the liquid's concentration. One minimum so stands for the liquid's many arrangements. Bound waters may come off as it relaxes, which leaves more than 12 outer ones, and those further ones are subtracted at water's own chemical potential. The solute's conformation isn't searched again among the waters, so it may keep an inner hydrogen bond that they would really open. A free ligand, or an ion with only water's ligands, usually has the mean of two or three independent searches. Any CCSD(T) value with outer waters is ωB97M-V's, plus what CCSD(T) changes in the reaction without them, in which each proton is for this counted as H₃O⁺ less H₂O. There is none if a species has another form among the waters.", "free_energies": "All methods share the terms for nuclear motion: a rigid rotor with B3LYP-D4's unscaled harmonic vibrations, from differences of its forces, with Grimme's free-rotor entropy for modes under about 100 cm⁻¹. Small imaginary wavenumbers, which waters' nearly free turns often give, count as real. The terms include the spin's multiplicity and the symmetry number, which for a complex and its clusters is that of its donors on the nearest ideal polyhedron, halved if it's chiral and its ligand isn't. A linear complex has the whole molecule's, if that is larger. Other forms, conformers and orbital degeneracy aren't counted. Solutes are at 1 mol/L, and water is the pure liquid.", "stand_ins": "So it searched again, with a closed-shell element standing in for the centre, for the forms and outer waters of [MoO₃Cl]⁻, and for the forms and outer waters of [MoO₂Cl₂(OH)(H₂O)]⁻. DFT relaxed both results with the real element, and the second was taken if it was clearly lower or a new form.", "energies": "Final energies are single points by PySCF, in the def2-TZVPD basis with density fitting, in SMD's continuum of water at 25 °C, with SMD18's radii for Br and I and at least 2 Å for each metal. Elements past Kr have def2's scalar-relativistic core potentials, and there is no other relativity, no spin–orbit coupling and no counterpoise correction. The second continuum is C-PCM, with 1.2 times the van der Waals radii (1.32 Å for H, and at least 2.4 Å for metals) and no surface tensions. The values in a vacuum are on the same structures. There most ions with two or more negative charges don't bind their last electrons, which only the basis holds in. CCSD(T) is a composite estimate of its basis limit in a vacuum, with ωB97M-V's solvation energy added: Hartree–Fock in quadruple zeta, MP2's correlation extrapolated from triple and quadruple zeta (both by PySCF), and Psi4's DLPNO-CCSD(T) less its local MP2 in triple zeta, with its normal cut-offs, but for a tight one on pairs and looser ones on triples. The bases are jun-cc-pV(n+d)Z for H, B to F and Al to Cl, cc-pwCVnZ for the d block, and aug-cc-pwCVnZ less its highest diffuse shell for the heavier p block, with core potentials from Cu on. The d block's outer cores and the heavier p block's d shells are correlated, and other cores are frozen. On 14 small reactions of ours, the local approximation was 0.014 eV (0.6% of their mean size) from canonical CCSD(T) on average, and at most 0.04 eV (3%), and bound every complex a little too weakly. The local approximation can err more for a metal's oxo ions than for other species. On seven such reactions it was within 0.04 eV of canonical CCSD(T) for four, and off by 1.0, 2.2 and 2.3 powers of ten for the rest, the last being for HMnO₄'s pKa with no outer waters, which it puts at −2.0 against the canonical −4.3 (about 50% off).", "water": "With outer waters, a water molecule's chemical potential is the step from (H₂O)₁₂ to (H₂O)₁₃, by the means of about 16 searches of each. Without them, it's that of one molecule in the continuum, at 55.34 mol/L.", "protons": "With outer waters, the proton's chemical potential is calculated, as the step from (H₂O)₁₂ to H⁺(H₂O)₁₂. Without them it isn't calculated: its hydration free energy is −1112.5 kJ/mol, which Tissandier and colleagues derived from measurements (as given by Kelly, Cramer and Truhlar, J. Phys. Chem. B 111, 408).", "properties": "Charges, spins and Wiberg's bond orders are of ωB97M-V's orbitals in SMD, in intrinsic atomic orbitals that are built on the free atoms' Hartree–Fock orbitals. The frontier levels are that calculation's too, where the lowest empty one is often a diffuse state, and the dipole is about the centre of mass.", "tests": "Of 464 species that were searched again with twice the starts, 13 came out over 14 kJ/mol lower with outer waters, which is 2.5 powers of ten in a constant, and 13 as much higher. The largest fall was 25 kJ/mol. Of 925 searches of outer waters on ions that had several, 1 ended over 25 kJ/mol above their middle one, or the lower of two. Such a stray is left out, but wouldn't be noticed in a complex with a ligand, which nearly always has only one. In 189 reactions with no outer waters, ωB97M-V/def2-QZVPPD was 2.9 kJ/mol from the main method on average (4.2% of their free energies' mean size). In 189 reactions with no outer waters, ωB97M-V by Psi4 was 0.9 kJ/mol from the main method on average (1.3% of their free energies' mean size).", "runs": "The runs below include those on rival forms, whose warnings needn't apply to the forms that are used."}, "results": [{"model": "with 12 outer waters", "equation": "[MoO₃Cl]⁻ + Cl⁻ + H₂O + H⁺ ⇌ [MoO₂Cl₂(OH)(H₂O)]⁻", "known_error": "We found too few measured constants of this sort to check it. As a rough guide, this is the check of our binding constants. Against 553 binding constants that were measured, or follow from measured constants, ωB97M-V's values with 12 outer waters were 2.5 powers of ten off on average (50% of their mean size), with a mean error of +1.8.", "scatter": "Independent searches of one solute's outer waters scatter by about 6 kJ/mol, which here is a standard deviation of about 1.5 in the value.", "log₁₀ K of exchange": {"ωB97M-V": -2.3, "PBE0-D3(BJ)": -6.0, "r²SCAN-D4": -4.0, "CCSD(T)": -1.9}, "agreement": "The 4 methods agree in sign, and span 4.1, or 178% of ωB97M-V's value. They share the structures and the model of the water, whose errors aren't in that spread."}, {"model": "with no outer waters", "equation": "[MoO₃Cl]⁻ + Cl⁻ + H₂O + H⁺ ⇌ [MoO₂Cl₂(OH)(H₂O)]⁻", "known_error": "We found too few measured constants of this sort to check it. As a rough guide, this is the check of our binding constants. Against 553 binding constants that were measured, or follow from measured constants, ωB97M-V's values with no outer waters were 9.3 powers of ten off on average (185% of their mean size), with a mean error of +9.3.", "log₁₀ K of exchange": {"ωB97M-V": 0.1, "PBE0-D3(BJ)": 1.4, "r²SCAN-D4": 2.0, "LC-ωPBE-D3(BJ)": 2.5, "CCSD(T)": 2.1}, "agreement": "The 5 methods agree in sign, and span 2.4. They share the structures and the model of the water, whose errors aren't in that spread.", "in_another_continuum": {"ωB97M-V in C-PCM": -0.5}}], "free_energy's_parts_kJ_per_mol": {"ωB97M-V energy in a vacuum": -1504.8, "ωB97M-V SMD solvation": 292.6, "the protons' cited hydration": 1112.5, "B3LYP-D4 nuclear motion, with spin and symmetry": 99.3, "total with no outer waters": -0.3, "ωB97M-V change to the model with outer waters": 13.7, "total with 12 outer waters": 13.4}, "species": [{"species": "[MoO₃Cl]⁻", "spin": "singlet", "coordination_number": 4, "shape": "tetrahedral", "bonds_to_the_centre": [{"donor": "Cl", "B3LYP-D4_lengths_Å": [2.33], "ωB97M-V_bond_orders": [0.66]}, {"donor": "O", "B3LYP-D4_lengths_Å": [1.728, 1.728, 1.729], "ωB97M-V_bond_orders": [1.54, 1.54, 1.54]}], "ωB97M-V_charges_e": {"Mo": 1.74, "Cl": -0.48, "O, on average": -0.75}, "ωB97M-V_levels_eV": {"highest filled": -10.672, "lowest empty": 0.562}, "ωB97M-V_dipole_D": 2.92, "ωB97M-V_SMD_solvation_energy_kJ_per_mol": -235.4, "CCSD_T1_diagnostic": 0.0259, "B3LYP-D4_zero_point_energy_kJ_per_mol": 25.9, "symmetry_number": 3, "searched": {"relaxations by the learned potential": 528, "constitutions ranked by DFT": 26, "forms that DFT began to relax": 15}, "other_forms": [{"form": "[MoO₂Cl(OH)₂(H₂O)]⁻", "spin": "singlet", "shape": "octahedral", "donors": {"Cl": 1, "O": 2, "H₂O": 1, "OH": 2}, "free_energy_above_it_with_no_outer_waters_kJ_per_mol": {"ωB97M-V": 25.0, "PBE0-D3(BJ)": 34.6, "r²SCAN-D4": 21.4, "LC-ωPBE-D3(BJ)": 29.3}}, {"form": "[MoO₂Cl(OH)₂]⁻", "spin": "singlet", "shape": "trigonal bipyramidal", "donors": {"Cl": 1, "O": 2, "OH": 2}, "free_energy_above_it_with_no_outer_waters_kJ_per_mol": {"ωB97M-V": 17.5, "PBE0-D3(BJ)": 23.0, "r²SCAN-D4": 16.5, "LC-ωPBE-D3(BJ)": 19.0}}], "forms_compared_with_outer_waters": {"about": "Each is from its own search, and as DFT left it. Their free energies are by ωB97M-V and the learned potential's vibrations, and are unsure by about 10 kJ/mol. ", "forms": [{"form": "[MoO₃Cl]⁻", "spin": "singlet", "shape": "tetrahedral", "donors": {"Cl": 1, "O": 3}, "free_energy_kJ_per_mol": 0}, {"form": "[MoO₂Cl(OH)₂(H₂O)]⁻", "spin": "singlet", "shape": "octahedral", "donors": {"Cl": 1, "O": 2, "H₂O": 1, "OH": 2}, "free_energy_kJ_per_mol": 3}]}, "its_clusters_with_outer_waters": [{"hydrogen_bonds_given_to_the_outer_waters": 0, "hydrogen_bonds_taken_from_them": 6, "ωB97M-V_charge_on_them_e": -0.28, "B3LYP-D4_bonds_to_the_centre_Å": {"Cl": [2.311], "O": [1.728, 1.73, 1.732]}, "ωB97M-V_chemical_potential_less_that_with_no_outer_waters_kJ_per_mol": 21.2}]}, {"species": "Cl⁻", "spin": "singlet", "ωB97M-V_most_negative_donor's_charge_e": -1.0, "ωB97M-V_levels_eV": {"highest filled": -8.9, "lowest empty": 2.17}, "ωB97M-V_dipole_D": 0.0, "ωB97M-V_SMD_solvation_energy_kJ_per_mol": -269.7, "CCSD_T1_diagnostic": 0.0066, "B3LYP-D4_zero_point_energy_kJ_per_mol": 0.0, "symmetry_number": 1, "its_clusters_with_outer_waters": [{"hydrogen_bonds_given_to_the_outer_waters": 0, "hydrogen_bonds_taken_from_them": 4, "ωB97M-V_charge_on_them_e": -0.25, "ωB97M-V_chemical_potential_less_that_with_no_outer_waters_kJ_per_mol": -32.2}, {"hydrogen_bonds_given_to_the_outer_waters": 0, "hydrogen_bonds_taken_from_them": 4, "ωB97M-V_charge_on_them_e": -0.27, "ωB97M-V_chemical_potential_less_that_with_no_outer_waters_kJ_per_mol": -30.5}, {"hydrogen_bonds_given_to_the_outer_waters": 0, "hydrogen_bonds_taken_from_them": 4, "ωB97M-V_charge_on_them_e": -0.26, "ωB97M-V_chemical_potential_less_that_with_no_outer_waters_kJ_per_mol": -31.9}]}, {"species": "[MoO₂Cl₂(OH)(H₂O)]⁻", "spin": "singlet", "coordination_number": 6, "shape": "distorted octahedral", "opposite_each_other": ["Cl and O", "Cl and OH", "H₂O and O"], "bonds_to_the_centre": [{"donor": "Cl", "B3LYP-D4_lengths_Å": [2.429, 2.594], "ωB97M-V_bond_orders": [0.57, 0.37]}, {"donor": "O", "B3LYP-D4_lengths_Å": [1.7, 1.705], "ωB97M-V_bond_orders": [1.75, 1.74]}, {"donor": "OH", "B3LYP-D4_lengths_Å": [1.927], "ωB97M-V_bond_orders": [0.75]}, {"donor": "H₂O", "B3LYP-D4_lengths_Å": [2.435], "ωB97M-V_bond_orders": [0.15]}], "ωB97M-V_charges_e": {"Mo": 1.72, "Cl, on average": -0.61, "OH": -0.42, "O, on average": -0.58, "H₂O": 0.09}, "most_positive_proton": {"on": "O", "ωB97M-V_charge_e": 0.426, "B3LYP-D4_bond_length_Å": 0.971}, "ωB97M-V_levels_eV": {"highest filled": -9.751, "lowest empty": -0.392}, "ωB97M-V_dipole_D": 5.11, "ωB97M-V_SMD_solvation_energy_kJ_per_mol": -243.2, "CCSD_T1_diagnostic": 0.0227, "B3LYP-D4_zero_point_energy_kJ_per_mol": 121.4, "symmetry_number": 0.5, "searched": {"relaxations by the learned potential": 396, "constitutions ranked by DFT": 21, "forms that DFT began to relax": 12}, "other_forms": [{"form": "[MoO₂Cl₂(OH)]⁻", "spin": "singlet", "shape": "square pyramidal", "donors": {"Cl": 2, "O": 2, "OH": 1}, "free_energy_above_it_with_no_outer_waters_kJ_per_mol": {"ωB97M-V": 1.3, "PBE0-D3(BJ)": -5.1, "r²SCAN-D4": 0.7, "LC-ωPBE-D3(BJ)": -1.5}}], "B3LYP-D4_harmonic_wavenumbers_cm⁻¹": "110 127 143 150 165 176 202 223 246 272 276 298 343 381 504 569 590 740 914 974 1581 3736 3754 3815", "B3LYP-D4_atoms_Å": "Mo 0.000 0.000 0.000; Cl -2.036 -1.208 0.545; Cl -0.627 1.364 2.116; O 1.692 0.852 0.353; O 0.638 -1.264 -0.950; O -0.735 1.069 -1.099; O 0.808 -1.382 1.835; H 1.645 1.632 0.930; H 0.576 -0.969 2.684; H 0.421 -2.271 1.872", "its_clusters_with_outer_waters": [{"hydrogen_bonds_given_to_the_outer_waters": 3, "hydrogen_bonds_taken_from_them": 8, "ωB97M-V_charge_on_them_e": -0.05, "B3LYP-D4_bonds_to_the_centre_Å": {"Cl": [2.476, 2.681], "O": [1.697, 1.73], "OH": [1.857], "H₂O": [2.339]}, "ωB97M-V_chemical_potential_less_that_with_no_outer_waters_kJ_per_mol": 19.4}], "the_first_cluster's_B3LYP-D4_atoms_Å": "Mo 0.000 0.000 0.000; Cl -0.785 -2.348 0.038; Cl -1.211 -0.068 2.391; O 0.752 1.562 0.664; O 1.008 -0.335 -1.365; O -1.434 0.605 -0.675; O 1.729 -0.978 1.234; H 1.718 1.772 0.976; H 1.734 -0.824 2.212; H 1.897 -1.944 1.106; O 2.466 -3.567 0.786; H 1.820 -4.269 0.966; H 3.267 -3.825 1.270; O 3.558 0.705 -2.211; H 2.632 0.456 -2.028; H 3.899 -0.037 -2.759; O 4.264 -0.003 0.379; H 3.429 -0.442 0.646; H 4.110 0.241 -0.565; O 1.486 -0.374 3.876; H 1.536 -1.088 4.531; H 0.528 -0.249 3.688; O 2.339 -0.990 -5.576; H 1.529 -0.988 -5.016; H 3.059 -1.233 -4.958; O 4.270 -1.617 -3.590; H 5.159 -1.998 -3.634; H 3.765 -2.158 -2.935; O 3.078 2.231 1.427; H 3.070 2.174 2.415; H 3.657 1.491 1.116; O 2.835 2.014 4.143; H 3.663 1.868 4.623; H 2.370 1.145 4.161; O 0.046 -1.012 -3.958; H -0.036 -1.963 -3.719; H 0.340 -0.609 -3.117; O 2.486 -2.694 -1.857; H 2.037 -1.842 -1.678; H 2.600 -3.092 -0.967; O -0.809 3.183 2.330; H -1.241 2.401 2.715; H -0.217 2.767 1.668; O 0.083 -3.630 -2.907; H -0.437 -3.404 -2.115; H 1.005 -3.450 -2.610"}], "run_times": ["a search by a learned potential (OrbMol-v2, with a cheap continuum), with single points by B3LYP-D4 in C-PCM water in PySCF, 3 runs (3 to 14 atoms): 18 to 107 s each on 8 vCPUs (AMD EPYC, Intel Xeon).", "relaxation of the likeliest forms by B3LYP-D4 in C-PCM water, in PySCF, 3 runs (10 to 11 atoms): 139 to 247 s each on 8 vCPUs (AMD EPYC).", "a search by a learned potential (OrbMol-v2, with a cheap continuum), with single points and forces by B3LYP-D4 in C-PCM water in PySCF, 2 runs (13 to 14 atoms): 98 to 182 s each on 8 vCPUs (AMD EPYC, Intel Xeon).", "relaxation of the likeliest forms by B3LYP-D4 in C-PCM water, in PySCF, 4 runs (3 to 8 atoms): 17 to 138 s each on 4 vCPUs (AMD EPYC).", "a search by a learned potential (OrbMol-v2, with a cheap continuum and a closed-shell stand-in for the centre), with single points and forces by B3LYP-D4 in C-PCM water in PySCF, 3 runs (13 to 14 atoms): 89 to 189 s each on 8 vCPUs (AMD EPYC).", "vibrations by B3LYP-D4 in C-PCM water, in PySCF, 6 runs (3 to 11 atoms): 5 to 408 s each on 4 vCPUs (AMD EPYC).", "def2-TZVPD single points in PySCF, in four functionals in SMD water, and in ωB97M-V also in C-PCM and a vacuum, 11 runs (1 to 11 atoms): 9 to 457 s each on 4 vCPUs (AMD EPYC).", "a search for forms with more bound waters by a learned potential (OrbMol-v2, with a cheap continuum), with single points by B3LYP-D4 in C-PCM water in PySCF, 2 runs (13 to 14 atoms): 33 to 44 s each on 8 vCPUs (AMD EPYC, Intel Xeon).", "a search of outer waters by a learned potential (OrbMol-v2, with a cheap continuum), 6 runs (37 to 47 atoms): 334 to 843 s each on 32 vCPUs (AMD EPYC, Intel Xeon).", "relaxation with outer waters by B3LYP-D4 in C-PCM water, in PySCF, 9 runs (37 to 47 atoms): 310 to 1,814 s each on 16 vCPUs (AMD EPYC, Intel Xeon).", "a search of outer waters by a learned potential (OrbMol-v2, with a cheap continuum), with a closed-shell stand-in for the centre, 3 runs (41 to 47 atoms): 745 to 1,085 s each on 32 vCPUs (AMD EPYC, Intel Xeon).", "def2-TZVPD single points in PySCF, in three functionals in SMD water, 3 runs (41 to 47 atoms): 797 to 1,080 s each on 16 vCPUs (AMD EPYC, Intel Xeon).", "vibrations with outer waters by B3LYP-D4 in C-PCM water, in PySCF, 6 runs (37 to 46 atoms): 642 to 1,489 s each on 32 vCPUs (AMD EPYC).", "single point by B3LYP-D4 in C-PCM water, in PySCF (1 atoms): 11 s on 4 vCPUs (AMD EPYC).", "def2-TZVPD single points in PySCF, in three functionals in SMD water, 3 runs (37 atoms): 535 to 639 s each on 8 vCPUs (AMD EPYC, Intel Xeon)."]}